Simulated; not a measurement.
{"formula": "VSe2", "space_group": "P-3m1", "property": "relaxed structure and ground state", "method": {"name": "revPBE+D3", "program": "dft", "in_general": "The crystal is relaxed with density functional theory in a plane-wave PAW code, using revPBE+D3, with spin. That is revPBE, a GGA functional, with the D3(BJ) correction for dispersion forces. DFT starts from a learned potential's guess (PET-MAD or PET-OMat) where that lies near the starting structure, and from the starting structure too where the guess goes far. A few collinear magnetic orders are tried wherever a moment survives, and the relaxation keeps the starting symmetry unless such an order lowers it. All this is at 0 K, for perfectly ordered crystals, without zero-point energy, spin–orbit coupling or a Hubbard U.", "caveats": ["The ground state's runs didn't search the filling of the open d or f shell, so a state of lower energy, perhaps with a gap, may have been missed."]}, "values": {"volume_Å3_per_atom": 17.89, "density_g_per_cm3": 6.46, "formation_energy_eV_per_atom": -0.681, "band_gap_eV": 0.0, "magnetic_order": "antiferromagnetic", "net_spin_moment_μB_per_formula_unit": 0.0, "largest_atomic_spin_moment_μB": 0.39}, "structure": {"cell": {"a": 3.275, "c": 5.777}, "sites": [["V", "1a", 0, 0, 0], ["Se", "2d", "1/3", "2/3", 0.2719]], "relaxed_in": "revPBE+D3", "starting_structure": "a calculated one from the Materials Project", "before_relaxation": {"space_group": "P-3m1", "cell": {"a": 3.426, "c": 6.35}, "sites": [["V", "1a", 0, 0, 0], ["Se", "2d", "1/3", "2/3", 0.2413]]}}, "notes_on_the_results": {"notes": ["Relaxed VSe₂: space group P-3m1, 3 atoms in the primitive cell, 17.89 Å³ per atom, 6.46 g/cm³", "Neighbours: V has 6 Se at 2.46 Å and 6 V at 3.27 Å [VSe₆ octahedron, angles 84 to 96°]. Se has 3 V at 2.46 Å.", "The strongest bonds, judged by their lengths, form layers, and the shortest contact between those is Se–Se at 3.24 Å.", "DFT ends in this structure both from the starting structure and from a learned potential's guess.", "Formation energy: −0.681 eV per atom, from bcc V (space group Im-3m) and trigonal Se (space group P3_121).", "Magnetism: undecided, since the lowest states are too close to rank with confidence. One has a net moment of 0.4 μB per formula unit, and the results here are for another, which is antiferromagnetic, with no net moment. Spins are parallel out to 5.67 Å, and opposed in all of the V–V pairs at 5.78 Å and in none at 6.55 Å. The spins form alternating (001) layers, 5.8 Å apart. The moments within atomic spheres, whose radii are about 0.4 of each atom's shortest bond and so grow with it, are V ±0.39 μB. DFT often gives a metal weak moments that the real one lacks, so these may not be real.", "This is the lowest state found from 13 collinear starts. On the structure relaxed from parallel spins, rougher runs with fewer k-points give the states these energies in meV per V, by the share of V–V pairs that are opposed: this order (none at 3.28 Å and all at 5.76 Å), −0.4; parallel, 0; no moments, +4.1; 2/3 at 3.28 Å and none at 5.76 Å, +4.5. With each relaxed and with the full k-points, this state lies 1.3 meV per V below parallel spins. The list leaves out further states, from +6.6 up.", "Band gap (revPBE+D3): none, so it is a metal. The density of states at the Fermi level, averaged over about 0.1 eV, is 0.61 per eV per atom."]}, "run_times": {"this_calculation": ["revPBE+D3 single point, 12 runs: from 3 s (3 atoms, 196 k-points, spin-polarised) to 7 s (6 atoms, 324 k-points, spin-polarised, light settings) on 4 vCPUs, summing to 60 s.", "revPBE+D3 single point, 4 runs (12 atoms, 216 k-points, spin-polarised, light settings): 6 s each on 16 vCPUs (AMD EPYC), summing to 24 s.", "revPBE+D3 relaxation, 6 runs (3 atoms, spin-polarised): from 5 s (320 k-points, 4 steps) to 16 s (576 k-points, 10 steps) on 4 vCPUs, summing to 55 s.", "revPBE+D3 relaxation, 3 runs (spin-polarised): from 16 s (6 atoms, 2,178 k-points, 7 steps) to 23 s (3 atoms, 4,356 k-points, 6 steps) on 16 vCPUs, summing to 61 s.", "revPBE+D3 single point with band energies (6 atoms, 2,178 k-points, bands at 230 k-points, spin-polarised): 20 s on 16 vCPUs (Intel Xeon).", "s-dftd3, D3 dispersion energies at several volumes (3 atoms): 1 s on 4 vCPUs (Intel Xeon).", "Together these used 36 vCPU-minutes."]}}